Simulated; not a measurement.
{"formula": "Au2ZnAl", "space_group": "Cm", "property": "relaxed structure and formation energy", "method": {"name": "r²SCAN", "program": "our DFT code", "known_error": "On alloys and other crystals with few anions or none in our tests, it missed measured formation enthalpies by 0.05 eV per atom and volumes by 1.5% on average. Its competing phases and elements may have used any of our builds. Put on one zero, their energies agreed within 0.13 meV per atom in nine of ten, but about one magnetic run in fifty ended in another state."}, "notes": ["A learned potential took the relaxation's first steps, and DFT finished it. No distortion of lower symmetry was looked for, except any that an order of spins or orbitals brings, so the crystal may be unstable against one.", "The values with spin–orbit coupling rest on a further run, with no atom moved. All the others leave it out. In our tests on six compounds, our DFT code and VASP differed by 0.01 eV per atom on average in the coupling's effect on the formation energy.", "The hull is built from a list of measured and predicted phases of these elements, in the same method. Most of those were relaxed by a learned potential and then loosely by DFT, which in a few left the potential's cell as it was.", "In our tests the cohesive energies of 22 transition metals missed by 0.4 eV per atom on average, and a compound carries its elements' errors in proportion.", "The states at the Fermi level are averaged over about 0.1 eV.", "A label such as Au1 counts that element's sites, in the structure's order.", "The formation energy is relative to fcc Au, hcp Zn and fcc Al."], "values": {"formation_energy_eV_per_atom": -0.283, "energy_above_hull_meV_per_atom": 39, "cohesive_energy_eV_per_atom": 3.26, "band_gap_eV": 0.0, "states_at_fermi_level_per_eV_per_atom": 0.2, "unenhanced_sommerfeld_coefficient_mJ_per_K2_per_mol_of_atoms": 0.48, "density_g_per_cm3": 12.54, "volume_Å3_per_atom": 16.1, "magnetic_order": "none", "formation_energy_with_spin_orbit_eV_per_atom": -0.3, "band_gap_with_spin_orbit_eV": 0.0, "states_at_fermi_level_with_spin_orbit_per_eV_per_atom": 0.21, "dimensions_of_bonding": 3, "is_polar": true, "nearest_neighbours_Å": {"Au–Zn": 2.6, "Au–Al": 2.63}, "neighbours": {"Au1": "3 Al (1 at 2.63 and 2 at 2.68 Å), 4 Zn (2 at 2.73 and 2 at 2.79 Å) and 4 Au (1 at 2.95, 2 at 3.02 and 1 at 3.09 Å)", "Au2": "3 Zn (1 at 2.60 and 2 at 2.71 Å), 4 Al (2 at 2.73 and 2 at 2.78 Å) and 4 Au (1 at 2.95, 2 at 3.02 and 1 at 3.09 Å)", "Zn": "7 Au at 2.60 to 2.79 Å and 3 Al (2 at 2.93 and 1 at 2.97 Å)", "Al": "7 Au at 2.63 to 2.78 Å and 3 Zn (2 at 2.93 and 1 at 2.97 Å)"}, "shortest_distances_of_other_pairs_Å": {"Zn–Zn": 3.33, "Al–Al": 3.33}, "lowest_mixture_of_other_formulas": [{"formula": "Au2Zn2Al", "space_group": "P2_1/m", "share_of_atoms": 0.536, "formation_energy_eV_per_atom": -0.313, "structure_is_from": "our own calculations"}, {"formula": "Au7Al4", "space_group": "P2_1/m", "share_of_atoms": 0.393, "formation_energy_eV_per_atom": -0.349, "structure_is_from": "our own calculations"}, {"formula": "AuZn", "space_group": "P2_13", "share_of_atoms": 0.071, "formation_energy_eV_per_atom": -0.232, "structure_is_by_analogy": true}], "energy_above_that_mixture_meV_per_atom": 39}, "structure": {"cell": {"a": 9.097, "b": 3.325, "c": 4.4, "beta": 104.63}, "sites": [["Au", "2a", 0, 0, 0], ["Au", "2a", 0.2354, 0, 0.6451], ["Zn", "2a", 0.4927, 0, 0.4886], ["Al", "2a", 0.7384, 0, 0.1532]], "relaxed_in": "r²SCAN", "before_relaxation": {"source": "a calculated one from the Alexandria database", "space_group": "Cm", "cell": {"a": 9.256, "b": 3.317, "c": 4.465, "beta": 104.29}, "sites": [["Au", "2a", 0, 0, 0], ["Au", "2a", 0.2339, 0, 0.6441], ["Zn", "2a", 0.49, 0, 0.4875], ["Al", "2a", 0.7392, 0, 0.1525]]}}, "notes_on_the_results": {"notes": ["Another structure of this formula, one from Alexandria in space group P4mm, lies 27 meV per atom below the crystal. That structure has a formation energy of −0.310 eV per atom and 16.4 Å³ per atom, and is listed with 4 atoms in its primitive cell. On its own mesh of k-points, that structure's gap is zero in r²SCAN.", "The AuZn in the mixture lies 10 meV per atom below a measured form, which is in space group Pm-3m (COD 1510322).", "No lower state came from starting with parallel spins."]}, "run_times": {"relaxation_and_ground_state": ["The learned potential PET-MAD, first guess at the structure, which DFT may not use (4 atoms): 15 s on 4 vCPUs (AMD EPYC).", "Our DFT code, r²SCAN single point, 4 runs (4 atoms): from 6 s (162 k-points, spin-polarised) to 22 s (512 k-points, spin-polarised, light settings) on 4 vCPUs, summing to 59 s.", "Our DFT code, r²SCAN relaxation, 2 runs (4 atoms): 9 s (672 k-points, 5 steps) and 35 s (3,120 k-points, 6 steps) on 16 vCPUs (Intel Xeon).", "Our DFT code, r²SCAN single point with band energies (4 atoms, 768 k-points, bands at 850 k-points): 17 s on 16 vCPUs (Intel Xeon).", "Our DFT code, r²SCAN single point with density of states (4 atoms, 2,496 k-points): 16 s on 16 vCPUs (Intel Xeon).", "Our DFT code, r²SCAN+SOC single point with density of states (4 atoms, 2,496 k-points): 59 s on 16 vCPUs (Intel Xeon).", "Together these used 41 vCPU-minutes."]}}